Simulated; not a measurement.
{"formula": "Ge3Te2Se", "space_group": "Pmmn", "property": "orbital make-up of the electronic states", "method": {"name": "r²SCAN+rVV10, with Löwdin's projections of the states", "program": "our DFT code", "known_error": "In our tests on 61 crystals, our DFT code and VASP agreed within 0.05 eV on a centre and 1 point on a share nine times in ten, but another choice of orbitals often changes a share by 10 to 60% of itself, and typically moves a centre by 0.1 eV, or by 0.3 for an early metal's d and 0.7 for a metal's p."}, "notes": ["Our DFT code projects the states on free atoms' orbitals, made orthogonal by Löwdin's method, and our own script averages over energy, so counts and shares are approximate.", "A shell's centre is the mean energy of the middle 80% of its filled states, over all its element's atoms, and its marks are the means around their 10% and 90% points. Its count includes its share of the bonds, so a formally empty shell has one too.", "Energies are from the valence-band top, and states are counted down to −17 eV. A shell may have gaps between its marks, so its centre is a mean and needn't be a level. Weight in a distant band can pull a mark far out, and the centre too.", "The shares of the highest filled and the lowest empty state are means over any states that are degenerate with them. Those within 0.3 eV can differ, since a flatter band nearby can outweigh that state.", "The rest of the states lies in shells that aren't named, such as most elements' outer s, or in no orbital, as between the atoms.", "These states are calculated without spin–orbit coupling, which would split Se 4p and Te 5p."], "caution": "The crystal's structure or ground state is in some doubt; see the notes after the results.", "structure": {"origin_choice": 2, "cell": {"a": 4.131, "b": 12.363, "c": 5.924}, "sites": [["Ge", "2a", 0.25, 0.25, 0.2022], ["Ge", "4e", 0.25, 0.5897, 0.236], ["Te", "4e", 0.25, 0.5792, 0.7482], ["Se", "2a", 0.25, 0.25, 0.7727]], "relaxed_in": "r²SCAN+rVV10", "starting_structure": "a calculated one from the Alexandria database"}, "values": {"filled_shells": {"Ge 4s": {"electrons_per_atom": 1.9, "centre_eV": -7.62, "lower_mark_eV": -11.2, "upper_mark_eV": -1.6}, "Ge 4p": {"electrons_per_atom": 2.1, "centre_eV": null, "lower_mark_eV": null, "upper_mark_eV": -1.6}, "Te 5s": {"electrons_per_atom": 1.8, "centre_eV": -11.67, "lower_mark_eV": -12.9, "upper_mark_eV": -6.8}, "Te 5p": {"electrons_per_atom": 4.1, "centre_eV": -3.34, "lower_mark_eV": -7.6, "upper_mark_eV": -1.1}, "Se 4p": {"electrons_per_atom": 4.3, "centre_eV": -3.6, "lower_mark_eV": -7.5, "upper_mark_eV": -1.4}}, "shares_within_0.3_eV_of_the_valence_band_top_percent": {"Te 5p": 44, "Ge 4s": 25, "Ge 4p": 16, "Se 4p": 10, "Te 5s": 2, "the rest": 3}, "shares_within_0.3_eV_of_the_conduction_band_bottom_percent": {"Ge 4p": 88, "Te 5p": 3, "Te 5s": 2, "Se 4p": 1, "Ge 4s": 1, "the rest": 5}, "shares_of_the_highest_filled_state_percent": {"Te 5p": 55, "Ge 4s": 23, "Ge 4p": 13, "Se 4p": 4, "Te 5s": 2, "the rest": 3}, "shares_of_the_lowest_empty_state_percent": {"Ge 4p": 93, "the rest": 6}}, "ground_state": {"method": "r²SCAN+rVV10", "program": "our DFT code", "energy_above_hull_meV_per_atom": 67, "magnetic_order": "none"}, "notes_on_the_results": {"notes": ["Part of Ge 4p lies far down, among the s bands, which pull its lower mark down to −11.5 eV, and can pull its centre too, which comes out at −4.32 eV, so neither is given as a value.", "The remaining notes are on the crystal's structure and ground state.", "Another structure of this formula, one from OQMD in space group P3m1, lies 22 meV per atom below the crystal.", "In r²SCAN+rVV10, a gap as narrow as this crystal's is often half the real one, or less."]}, "run_times": {"this_property": ["Our DFT code, r²SCAN+rVV10 single point with density of states (12 atoms, 105 k-points, 700-point k-mesh for the density of states): 32 s on 16 vCPUs (AMD EPYC)."]}}